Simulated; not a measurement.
{"title": "NH₂* → NH* + H*, at two bonded surface atoms (In–NH₂ and N–H) on InN(10-10)", "sort": "decomposition of an adsorbed fragment", "process": "epitaxy on InN from the vapour, or its doping, pretreatment or contamination", "equation": "NH₂* → NH* + H*", "surface": "InN(10-10): the unreconstructed m-plane. It is clean but for the reacting site. The site is two bonded surface atoms (In and N), of which the first bears NH₂ and the second H. In the equation, * marks a group on the surface.", "series": [{"series": "decomposition of an adsorbed fragment, as the crystal changes (reaction: NH₂* → NH* + H*; face: (10-10); cover of the other sites: none; site: two bonded surface atoms; other atom's group: H)", "what_changes": "the crystal", "here": "InN, at two bonded surface atoms (In–NH₂ and N–H)"}, {"series": "decomposition of an adsorbed fragment, as the reaction changes (crystal: InN; face: (10-10); cover of the other sites: none; site: two bonded surface atoms; other atom's group: H)", "what_changes": "the reaction", "here": "NH₂* → NH* + H*, at two bonded surface atoms (In–NH₂ and N–H)"}, {"series": "decomposition of an adsorbed fragment, as the face changes (reaction: NH₂* → NH* + H*; crystal: InN; cover of the other sites: none; other atom's group: H; at two bonded surface atoms (In–NH₂ and N–H))", "what_changes": "the face", "here": "(10-10)"}], "method": {"slab": "The slab has 6 atomic layers, and was built at the bulk's r²SCAN+rVV10 lattice constants. Its lowest two layers are held, as is the underside's ending of H. The top's reconstruction and cover were chosen, and weren't tested against others. For this record DFT relaxed all but the 48 held atoms of the slab's 116 (In₄₈N₄₉H₁₉), in a periodic cell of 14.15 by 11.41 Å at 90° (1.61 nm²) that is 25 Å high.", "dft": "Plane-wave PAW DFT in our DFT code, with a cutoff of 510 eV (around which the plane waves fade out), a 2×2 mesh of k-points shifted from Γ by 0.5 and 0.5 of a step, Gaussian smearing of 0.02 eV and a dipole correction. Structures were converged on r²SCAN+rVV10's own forces, to 0.03 eV/Å unless a doubt says otherwise, by our optimiser, in which a learned potential only chooses the next point. Each energy is then a single point with a search for lower electronic states, magnetic ones included. The values in HSE06-D3(BJ), rev-vdW-DF2 and RPBE are such single points on r²SCAN+rVV10's structures, and not those methods' own minima or saddles. RPBE has no dispersion term, so can put a state that dispersion binds, as it does a large adsorbed molecule, far too high.", "search": "Paths were searched with the potential PET-MAD (PET-MAD-S 1.6, learned from r²SCAN without spin), with D3(BJ) added. From 24 choices of reacting atoms it relaxed 97 poses with the bonds half made, tried to climb from 16 of them to saddles, and drove the bonds from 10 other starts, and found 25 paths, repeats included. The choices were of these sorts: the group's H moves to a surface N atom that is three or more bonds from its site, and its N atom bonds to a surface N atom that is bonded to its site; the group's H moves to a surface N atom that is three or more bonds from its site, and its N atom bonds to a surface In atom that is two bonds from its site; the group's H moves to a surface N atom that is three or more bonds from its site, and its N atom bonds to a surface N atom that is three or more bonds from its site; the group's H moves to a surface In atom that is two bonds from its site, and its N atom bonds to a surface N atom that is bonded to its site; the group's H moves to a surface In atom that is two bonds from its site, and its N atom bonds to a surface N atom that is three or more bonds from its site; the group's H moves to a surface In atom that is two bonds from its site, and its N atom bonds to a surface In atom that is two bonds from its site. 3 of the lowest paths were then tried in DFT. The record gives one that runs downhill from the gas if there is one, and otherwise the lowest, preferring those without side reactions. Each saddle has a negative curvature in DFT, and was followed down on both sides. A lower path, or another reaction altogether, may exist.", "zero_point_terms": "They are harmonic, from the vibrations of 10 atoms at and around the reacting bonds, with all the others held. Each is for r²SCAN+rVV10's own states, and needn't suit a method whose value is between others.", "warnings": "The optimiser's points go through the program's interface for dynamics, which can warn of a trajectory's energy whenever the search jumps to an unrelated structure. A real change of electronic state at a given structure shows against its single point, and is then listed as a doubt."}, "known_errors": ["This sort of step missed our check against measurements. Against a barrier that we estimated from the measured lifetime of SiH₃ on Si(001) and an assumed prefactor, with zero-point terms added and the lowest of our mechanisms, r²SCAN+rVV10 was 0.34 eV too low (36% of its size). On the same structures the error was 0.34 eV (37%) in HSE06-D3(BJ), 0.53 eV (56%) in rev-vdW-DF2, 0.40 eV (43%) in RPBE.", "In 94 random steps of this kind, a second search with two to four times the tries found a path more than 0.1 eV lower, or one with no barrier, in 6, where barriers averaged 1.0 eV. Six slower ones hadn't ended, and neither search can find a mechanism that wasn't among its routes.", "On our structures, mostly of non-metals, VASP's single points repeated 133 of r²SCAN+rVV10's barriers to 0.008 eV on average (1% of their mean size), and 159 reaction energies to 0.012 eV (1%). A finer k-mesh moved such values by under 0.01 eV on average (under 1%), and by 0.17 eV at most.", "Energies are electronic ones, extrapolated to no smearing, with no zero-point, thermal or entropy terms and no spin–orbit coupling. They hold for this slab and coverage, and the slab's size wasn't varied for this case."], "doubts": ["Some of these results are doubtful; see the notes after them."], "reacting_bonds": {"site_and_mechanism": "the group's H moves to a surface N atom that is three or more bonds from its site, and its N atom bonds to a surface In atom that is two bonds from its site", "bonds_to_form": ["H116–N5", "N114–In1"], "bonds_to_break": ["N114–H116"]}, "outcome": "One saddle was found on the path.", "values": [{"quantity": "barrier", "definition": "The energy of the saddle less that of the surface before the step.", "eV": {"r²SCAN+rVV10": 1.39, "HSE06-D3(BJ)": 1.44, "rev-vdW-DF2": 1.33, "RPBE": 1.44}, "agreement": "The slab's 3 methods with dispersion span 0.11 eV, or 8% of r²SCAN+rVV10's value.", "zero_point_term_to_add_eV": {"r²SCAN+rVV10": -0.14}}, {"quantity": "reverse barrier", "definition": "The energy of the saddle less that of the path's end.", "eV": {"r²SCAN+rVV10": 1.21, "HSE06-D3(BJ)": 1.25, "rev-vdW-DF2": 1.18, "RPBE": 1.28}, "agreement": "The slab's 3 methods with dispersion span 0.07 eV, or 6% of r²SCAN+rVV10's value.", "zero_point_term_to_add_eV": {"r²SCAN+rVV10": -0.11}}, {"quantity": "reaction energy", "definition": "The energy of the path's end less that of the surface before the step. It's negative where the step releases energy. The product is the minimum in which this path ends, and may not be the lowest.", "eV": {"r²SCAN+rVV10": 0.18, "HSE06-D3(BJ)": 0.19, "rev-vdW-DF2": 0.16, "RPBE": 0.16}, "agreement": "The slab's 3 methods with dispersion agree on the sign, and span 0.03 eV, or 17% of r²SCAN+rVV10's value. RPBE, without dispersion, has the same sign as r²SCAN+rVV10.", "zero_point_term_to_add_eV": {"r²SCAN+rVV10": -0.03}}], "rate_constants": {"about": "log₁₀ of rates in s⁻¹ over one saddle at one site, by harmonic transition-state theory. Each takes its method's energies, and r²SCAN+rVV10's quantum vibrations of the atoms that the zero-point terms cover, with those under 50 cm⁻¹ raised to that. The spread is that of the methods with dispersion. It isn't the whole error, since tunnelling, other paths, anharmonic motion and the other atoms' entropy are left out. None is given where a barrier is too low for the theory, or from a molecule that the method binds by under 3kT. They haven't been checked against measurements, and aren't rates of growth or etching.", "tables": [{"of": "From the surface before the step over the saddle.", "rates": [{"celsius": 400, "log10_per_second": {"r²SCAN+rVV10": 3.2, "HSE06-D3(BJ)": 2.9, "rev-vdW-DF2": 3.6, "RPBE": 2.8}, "spread_in_decades": 0.7}, {"celsius": 550, "log10_per_second": {"r²SCAN+rVV10": 5.0, "HSE06-D3(BJ)": 4.7, "rev-vdW-DF2": 5.3, "RPBE": 4.6}, "spread_in_decades": 0.6}, {"celsius": 700, "log10_per_second": {"r²SCAN+rVV10": 6.2, "HSE06-D3(BJ)": 5.9, "rev-vdW-DF2": 6.5, "RPBE": 5.9}, "spread_in_decades": 0.6}]}, {"of": "Backwards from the path's end over the saddle.", "rates": [{"celsius": 400, "log10_per_second": {"r²SCAN+rVV10": 4.5, "HSE06-D3(BJ)": 4.2, "rev-vdW-DF2": 4.8, "RPBE": 4.0}, "spread_in_decades": 0.6}, {"celsius": 550, "log10_per_second": {"r²SCAN+rVV10": 6.0, "HSE06-D3(BJ)": 5.8, "rev-vdW-DF2": 6.2, "RPBE": 5.6}, "spread_in_decades": 0.4}, {"celsius": 700, "log10_per_second": {"r²SCAN+rVV10": 7.1, "HSE06-D3(BJ)": 6.9, "rev-vdW-DF2": 7.3, "RPBE": 6.7}, "spread_in_decades": 0.4}]}]}, "notes": ["A separate search over sites and conformers found no product of this equation alone that lies more than 0.05 eV below this path's."], "states": {"about": "All of these are r²SCAN+rVV10's, unless a key names another method. An atom's number is its place in the cell, and a bonded neighbour is any atom within about 1.3 times the sum of the covalent radii, which at a saddle can be a mere contact. Energies count from the surface before the step, with any arriving gas far away. An imaginary wavenumber is from DFT's curvature along a direction that the optimiser's model gave, so its size is a lower limit. Stiff vibrations are the harmonic ones above 1300 cm⁻¹, of the atoms around the reacting bonds alone. A slab's gap and edges are those of the whole thin slab at its k-points, surface states and underside included, so they aren't the material's own. Those points omit Γ, so they can overstate even the slab's gap, and serve only to compare states. The dipole is the whole cell's, and is positive where its positive end is on top.", "in_order": [{"state": "the surface before the step", "is": "a minimum", "energy_eV": 0.0, "lengths_Å": {"H116–N5": 3.51, "N114–In1": 2.32, "N114–H116": 1.02}, "stiff_vibrations_per_cm": [1544, 3437, 3535], "bonded_neighbours_Å": {"In1": "N5 2.09, N22 2.16, N21 2.20, N114 2.32", "N5": "In26 2.08, In1 2.09, In25 2.09", "N114": "H116 1.02, H115 1.02, In2 2.24, In1 2.32", "H116": "N114 1.02"}, "bader_charges_e": {"In1": 1.56, "N5": -1.5, "N114": -1.24, "H116": 0.36}, "gap_eV": {"r²SCAN+rVV10": 1.12, "HSE06-D3(BJ)": 1.75}, "band_edges_from_the_vacuum_eV": {"r²SCAN+rVV10": {"highest_filled": -4.95, "lowest_empty": -3.83}, "HSE06-D3(BJ)": {"highest_filled": -5.3, "lowest_empty": -3.55}}, "dipole_e_Å": 0.87}, {"state": "the path's start", "is": "a minimum", "energy_eV": 0.0, "lengths_Å": {"H116–N5": 3.51, "N114–In1": 2.32, "N114–H116": 1.02}}, {"state": "the saddle", "is": "a saddle", "energy_eV": 1.39, "lengths_Å": {"H116–N5": 1.32, "N114–In1": 2.17, "N114–H116": 1.39}, "angles_deg": {"N114–H116–N5": 143, "H116–N114–In1": 71}, "imaginary_wavenumber_per_cm": 1586, "stiff_vibrations_per_cm": [1341, 1556, 3490], "bonded_neighbours_Å": {"In1": "N21 2.14, N22 2.14, N114 2.17, N5 2.19, H116 2.16", "N5": "H116 1.32, In26 2.10, In25 2.13, In1 2.19", "N114": "H115 1.02, In1 2.17, In2 2.21", "H116": "N5 1.32, In1 2.16"}, "bader_charges_e": {"In1": 1.55, "N5": -1.52, "N114": -1.32, "H116": 0.45}, "gap_eV": {"r²SCAN+rVV10": 1.19, "HSE06-D3(BJ)": 1.81}, "dipole_e_Å": 0.7}, {"state": "the path's end", "is": "a minimum", "energy_eV": 0.18, "lengths_Å": {"H116–N5": 1.02, "N114–In1": 2.14, "N114–H116": 3.11}, "stiff_vibrations_per_cm": [3432, 3466], "bonded_neighbours_Å": {"In1": "N114 2.14, N22 2.16, N21 2.21, N5 2.21", "N5": "H116 1.02, In26 2.14, In25 2.15, In1 2.21", "N114": "H115 1.02, In2 2.14, In1 2.14", "H116": "N5 1.02"}, "bader_charges_e": {"In1": 1.55, "N5": -1.41, "N114": -1.29, "H116": 0.34}, "gap_eV": {"r²SCAN+rVV10": 0.88, "HSE06-D3(BJ)": 1.51}, "dipole_e_Å": 0.59}]}, "structures": {"about": "Positions in Å of the reacting groups and the atoms that hold them, with the vacuum along +z. The slab is periodic in its plane, so two bonded atoms may be printed a cell apart. The minima and saddles are r²SCAN+rVV10's.", "the path's start": "In1 1.93 2.91 14.80; In2 5.15 2.77 14.80; N5 1.80 5.00 14.85; N21 0.09 2.14 13.88; N22 3.52 2.11 13.59; In25 0.04 5.63 13.91; In26 3.47 5.65 13.80; N114 3.59 2.49 16.37; H115 3.58 1.53 16.72; H116 3.59 3.09 17.19", "the saddle": "In1 1.85 2.71 14.73; In2 5.03 2.89 14.90; N5 1.88 4.90 14.85; N21 0.00 2.11 13.83; N22 3.55 2.08 13.58; In25 0.08 5.62 13.98; In26 3.49 5.66 13.74; N114 3.31 3.27 16.24; H115 3.27 3.03 17.23; H116 2.62 4.40 15.83", "the path's end": "In1 1.98 2.73 14.94; In2 5.10 2.73 14.94; N5 1.78 4.93 14.75; N21 0.11 2.16 13.91; N22 3.54 2.13 13.57; In25 -0.03 5.64 13.85; In26 3.54 5.62 13.76; N114 3.54 2.75 16.41; H115 3.54 1.95 17.05; H116 1.83 5.25 15.72"}, "notes_on_the_results": {"doubts": ["As relaxed, the surface differs from the surface as it was built and described: it has gained 1 In–N bond."]}, "run_times": ["relaxations with the learned potential PET-MAD and D3(BJ) (116 atoms): 141 s on 8 vCPUs (AMD EPYC).", "search for the step's paths with the learned potential PET-MAD and D3(BJ) (116 atoms): 1,619 s on 16 vCPUs (Intel Xeon).", "r²SCAN+rVV10 relaxation in our DFT code, with the learned potential PET-MAD choosing the steps, 3 runs (116 atoms): 89 to 209 s each on 16 vCPUs (AMD EPYC, Intel Xeon).", "r²SCAN+rVV10 single point in our DFT code, with a search for lower electronic states, 6 runs (116 atoms): 141 to 406 s each on 16 vCPUs (AMD EPYC, Intel Xeon, Intel Xeon 6975P-C).", "r²SCAN+rVV10 search for saddles and their ends in our DFT code, with the learned potential PET-MAD choosing the steps (116 atoms): 2,099 s on 16 vCPUs (Intel Xeon).", "rev-vdW-DF2 single point in our DFT code, with a search for lower electronic states (116 atoms): 137 s on 16 vCPUs (AMD EPYC).", "RPBE single point in our DFT code, with a search for lower electronic states (116 atoms): 121 s on 16 vCPUs (AMD EPYC).", "HSE06-D3(BJ) single point in our DFT code, with a search for lower electronic states (116 atoms): 26 s on one H100.", "rev-vdW-DF2 single points on 2 structures in our DFT code, with a search for lower electronic states (116 atoms): 888 s on 16 vCPUs (Intel Xeon).", "RPBE single points on 2 structures in our DFT code, with a search for lower electronic states (116 atoms): 293 s on 16 vCPUs (AMD EPYC).", "HSE06-D3(BJ) single points on 2 structures in our DFT code, with a search for lower electronic states (116 atoms): 2,903 s on 16 vCPUs (AMD EPYC 9755).", "r²SCAN+rVV10 force constants by finite differences in our DFT code, 3 runs (116 atoms): 1,405 to 2,199 s each on 16 vCPUs (Intel Xeon).", "search for the lowest product with the learned potential PET-MAD and D3(BJ) (116 atoms): 342 s on 16 vCPUs (AMD EPYC)."]}